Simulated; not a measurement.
{"formula": "KAgCl2", "space_group": "Cmcm", "property": "spin–orbit splittings at the band edges", "method": {"name": "r²SCAN with spin–orbit coupling", "program": "dft", "known_error": "In our tests on 11 semiconductors with no atom heavier than tellurium, r²SCAN's split-off energies were typically 5% under the measured ones (in Carrier and Wei, arXiv:cond-mat/0403409), while its gaps are usually too narrow, and its spin splittings have had only one test against measurement (Sakano et al., arXiv:1205.3005)."}, "notes": ["The bands, and so the gap, were made self-consistent with spin–orbit coupling, with no atom moved.", "The crystal has an inversion, which with time reversal keeps every level twofold, so no band's spins are split.", "Coordinates of k are in the reciprocal axes of the conventional cell.", "The remaining notes are on the crystal's structure and ground state.", "r²SCAN+rVV10 puts Cu's and Ag's filled d levels too high, so such a compound's gap is typically 1 to 2 eV too narrow, and can close."], "values": {"r²SCAN_gap_without_the_coupling_eV": 2.67, "r²SCAN_gap_with_the_coupling_eV": 2.65, "valence_top_at": "zone-boundary point k = (0, 1, 0)", "conduction_bottom_at": "Γ", "valence_spin_splitting_meV": 0, "valence_spin_splitting_coefficient_α_eV_Å": 0, "conduction_spin_splitting_meV": 0, "conduction_spin_splitting_coefficient_α_eV_Å": 0}, "structure": {"cell": {"a": 4.237, "b": 14.187, "c": 7.11}, "sites": [["K", "4c", 0, 0.393, 0.25], ["Ag", "4c", 0, 0.1349, 0.25], ["Cl", "4a", 0, 0, 0], ["Cl", "4c", 0, 0.7323, 0.25]], "relaxed_in": "r²SCAN+rVV10", "starting_structure": "a calculated one, made by putting other elements into a structure from the Materials Project or the Crystallography Open Database and relaxing it with the learned potential PET-OMat"}, "ground_state": {"method": "r²SCAN+rVV10", "program": "dft", "energy_above_hull_meV_per_atom": 34, "magnetic_order": "none"}, "notes_on_the_results": {"notes": ["Without the coupling, neither edge is a threefold level that lies clear of the other bands, so no split-off energy is given.", "The remaining notes are on the crystal's structure and ground state.", "Another structure of this formula, one from Alexandria in space group P2_1/c, lies 18 meV per atom below the crystal."]}, "run_times": {"this_property": ["r²SCAN single point, 2 runs (8 atoms): 10 s (48 k-points) and 23 s (192 k-points) on 4 vCPUs (Intel Xeon).", "r²SCAN single point with band energies, 2 runs (8 atoms, 48 k-points): 10 s (bands at 8 k-points) and 22 s (bands at 71 k-points) on 4 vCPUs (Intel Xeon).", "r²SCAN+SOC single point with band energies (8 atoms, 48 k-points, with a search for the band edges over many further k-points): 13 s on 16 vCPUs (Intel Xeon).", "Together these used 7.8 vCPU-minutes."]}}